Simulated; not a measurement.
{"formula": "Mg7InBi6", "space_group": "R3", "property": "plasma frequency and Fermi velocity", "method": {"name": "r²SCAN+rVV10", "program": "The DFT code and BoltzTraP2 26.3.1", "known_error": "In our tests on 28 metals, its plasma frequencies missed the measured ones by 13% in the median and were mostly too high, most of all in the magnets Fe and FeSn, at 1.7 and 2.6 times the measured."}, "notes": ["BoltzTraP2 interpolated the bands from 294 irreducible k-points. The sums over the Fermi surface are at 300 K, without spin–orbit coupling. The plasma frequency is Drude's, unscreened. All electrons are taken to have one mean free path λ, which isn't calculated. Correlations that make electrons heavier are left out."], "values": {"plasma_frequency_eV": 1.94, "rms_fermi_velocity_1e5_m_per_s": 3.58, "resistivity_times_mean_free_path_1e-16_ohm_m2": 48.2, "lowest_plasma_frequency_eV": 1.86, "highest_plasma_frequency_eV": 2.09, "resistivity_times_mean_free_path_along_best_axis_1e-16_ohm_m2": 41.3, "resistivity_times_mean_free_path_along_worst_axis_1e-16_ohm_m2": 52.5}, "structure": {"cell": {"a": 8.128, "c": 22.057}, "sites": [["Mg", "3a", 0, 0, 0], ["Mg", "9b", 0.005, 0.324, 0.7853], ["Mg", "9b", -0.0083, 0.6451, 0.8729], ["In", "3a", 0, 0, 0.3264], ["Bi", "9b", 0.0084, 0.3208, 0.921], ["Bi", "9b", 0.0135, 0.6748, 0.0707]], "relaxed_in": "r²SCAN+rVV10", "starting_structure": "a calculated one from the Alexandria database"}, "ground_state": {"method": "r²SCAN+rVV10", "program": "dft", "energy_above_hull_meV_per_atom": 102, "magnetic_order": "none"}, "notes_on_the_results": {"notes": ["The plasma frequency is 1.86 eV in the ab plane and 2.09 along c, with a root mean square of 1.94. On their own k-mesh, these sums have 0.34 states per eV and atom at the Fermi level.", "The resistivity times λ is 52.5 × 10⁻¹⁶ Ω m² in the ab plane and 41.3 along c, with a harmonic mean of 48.2.", "The remaining notes are on the crystal's structure and ground state.", "Spin–orbit coupling takes the ground state's density of states at the Fermi level from 0.34 to 0.19 per eV per atom."]}, "run_times": {"this_property": ["r²SCAN+rVV10 single point with band energies, 5 runs (14 atoms, 5×5×5 k-mesh): from 15 s (bands at 40 k-points) to 64 s (bands at 320 k-points) on 16 vCPUs, summing to 3.5 min.", "BoltzTraP2, band interpolation and Boltzmann transport, 3 runs (14 atoms): from 2 s (6 bands, 40 irreducible k-points) to 3 s (6 bands, 294 irreducible k-points) on 4 vCPUs (AMD EPYC), summing to 8 s.", "Together these used 57 vCPU-minutes."]}}